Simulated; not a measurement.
{"material": "AuTe2Cl", "space_group": "Cmcm (63)", "method": "Plane-wave PAW DFT in our DFT code, on a perfect, fully ordered crystal, which may really be disordered, or stable only at another pressure or temperature. The main method, r²SCAN, relaxed it at 0 K within its space group, and searched its primitive cell for a lower electronic or magnetic state. Its Fermi surface is in r²SCAN, PBEsol, LAK (the meta-GGA of Lebeda, Aschebrock and Kümmel), HSE06 and r²SCAN with spin–orbit coupling, all from that structure and any moments, with no further search. Spin–orbit coupling is left out unless it's named. The interpolated bands were cut into sheets at a row of energies, for a thermal mean at 295 K, and Chambers's formula was summed over the electrons' semiclassical orbits on them, without magnetic breakdown. Except in any section on phonons, the scattering isn't calculated. Every state is assumed to have either the same mean free path λ or the same relaxation time, whose size then cancels from the weak-field Hall coefficient. The Hall tensors for assumed scattering in r²SCAN, PBEsol, LAK, HSE06 and r²SCAN with spin–orbit coupling, at 295 and 0 K, and any bands' parts of them, come instead from further runs, in which our own code summed the weak-field limit of Chambers's formula over the sheets' triangles, with no orbits. Those sheets were cut at the usual accuracy.", "definitions": "The Hall tensor R is that of E = (R B) × J, and is negative for electrons. Its mean is a third of its trace. The Hall density is 1/|eR|, from that mean, and counts the carriers only for a single round pocket. ρλ is the resistivity times an equal path, and its mean is that of the mean conductivity. The Hall mobility is the size of the mean R over the mean resistivity, so in an anisotropic metal it mixes directions. It's left out where the anisotropy is extreme, or puts it above the mobility for every choice of axes. The ballistic conductance is per area of the named plane. x lies along a, y in the plane of a and b, and z at right angles to both.", "tests": "Our tests, as shares of a Hall tensor's largest component (or of 0.5e-10 m³/C, if that is more), for assumed scattering: in the main method, finer meshes and sheets moved about 4,000 metals' tensors at 0 K by a median 0.3%, about one in 100 by over 10%, and the worst by 56%. Our own sum over the triangles stands in for the orbits where the usual sheets failed, where ρλ differs over tenfold between directions, or where the tensors at 0 and 295 K lie very far apart. In PBEsol, VASP with BoltzTraP2 repeated 131 cells of up to 8 atoms within a median 2.5% for equal paths and 5% for equal times, though a tenth were over about 20% off, and the worst 73%. The finer settings moved the mean transverse magnetoresistance at 100 T nm by a median 0.3% of itself and up to 20%, where it's over 0.001%. HSE06's k-mesh is twice as coarse as the others', and neither it nor the phonons' meshes were tested.", "lab_check": "Our Hall coefficients missed their lab check, which was fixed beforehand for equal paths. In 15 nonmagnetic compounds at room temperature, two of them silicides and none an aluminide, the main method's differed from the measured ones by a median 59%, with one sign wrong, and 5 of 14 elements' signs were wrong too. For equal times the compounds' differed by 57%, with no sign wrong. With the phonons' own scattering they differed by 39%, with no sign wrong, in the 14 that gave a value. Most of the measurements are of films or were read off figures, and three doubtful ones were left out. Other studies of three of our worst misses, which we looked for only afterwards, differ from those used by up to tenfold and lie nearer to ours, so these figures may overstate our errors up to twofold.", "doubts": ["Dispersion may matter to its structure, and was left out, so any weakly bound layers or chains may lie too far apart.", "Some of these results are doubtful; see the notes after them."], "with_the_phonons'_scattering": "Its phonons weren't calculated, so its stability is unchecked too.", "Hall_coefficient_at_295_K_for_assumed_scattering_1e-10_m3_C": {"r²SCAN": {"equal_mean_free_paths": {"field along a": -616.0, "field along b": 49.9, "field along c": -18.8, "mean": -195.0}, "equal_relaxation_times": {"field along a": -333.0, "field along b": 222.0, "field along c": 40.7, "mean": -23.5}}, "PBEsol": {"equal_mean_free_paths": {"field along a": -385.0, "field along b": 7.79, "field along c": -66.3, "mean": -148.0}, "equal_relaxation_times": {"field along a": -233.0, "field along b": 104.0, "field along c": -31.7, "mean": -53.6}}, "LAK": {"equal_mean_free_paths": {"field along a": -795.0, "field along b": 101.0, "field along c": 70.4, "mean": -208.0}, "equal_relaxation_times": {"field along a": -332.0, "field along b": 361.0, "field along c": 218.0, "mean": 82.4}}, "HSE06": {"equal_mean_free_paths": {"field along a": -1890.0, "field along b": 487.0, "field along c": 668.0, "mean": -245.0}, "equal_relaxation_times": {"field along a": -472.0, "field along b": 1180.0, "field along c": 953.0, "mean": 555.0}}, "r²SCAN with spin–orbit coupling": {"equal_mean_free_paths": {"field along a": -458.0, "field along b": 24.6, "field along c": -73.2, "mean": -169.0}, "equal_relaxation_times": {"field along a": -255.0, "field along b": 165.0, "field along c": -18.2, "mean": -36.0}}}, "its_mean_for_equal_paths": {"sign": "All 5 methods with a value have it negative, though they share that assumption.", "range_across_methods_1e-10_m3_C": 97.0, "as_percent_of_their_mean_size": 50.0, "equal_times_give_the_opposite_sign_in": ["LAK", "HSE06"]}, "from_that_mean": {"r²SCAN": {"sign": "as of electrons", "Hall_density_1e22_per_cm3": 0.032, "Hall_density_per_atom": 0.00881}, "PBEsol": {"sign": "as of electrons", "Hall_density_1e22_per_cm3": 0.0422, "Hall_density_per_atom": 0.0116}, "r²SCAN with spin–orbit coupling": {"sign": "as of electrons", "Hall_density_1e22_per_cm3": 0.0369, "Hall_density_per_atom": 0.0102}}, "by_band_in_r²SCAN_for_equal_paths": {"about": "The bands near the Fermi level, upwards in energy, but for those with next to no part. Two that a screw axis sticks together on a face of the zone count as one.", "bands": [{"percent_of_the_conductivity": 55.9, "part_of_the_mean_Hall_coefficient_1e-10_m3_C": 84.6}, {"percent_of_the_conductivity": 44.1, "part_of_the_mean_Hall_coefficient_1e-10_m3_C": -280.0}]}, "magnetoresistance": {"about": "The rise of the resistivity in a field, in % and to no finer than 0.001, for equal paths. It depends only on the field times the path. A mean is over fields and currents along x, y and z. These values have no lab check.", "transverse_mean": {"r²SCAN": {"100 T nm": 3.3, "1000 T nm": 190.0}, "PBEsol": {"100 T nm": 2.6, "1000 T nm": 150.0}, "LAK": {"100 T nm": 4.2, "1000 T nm": 230.0}, "HSE06": {"100 T nm": 7.0, "1000 T nm": 340.0}, "r²SCAN with spin–orbit coupling": {"100 T nm": 2.8, "1000 T nm": 160.0}}, "longitudinal_mean": {"r²SCAN": {"100 T nm": 2.1, "1000 T nm": 58.0}, "PBEsol": {"100 T nm": 1.8, "1000 T nm": 62.0}, "LAK": {"100 T nm": 2.2, "1000 T nm": 42.0}, "HSE06": {"100 T nm": 2.2, "1000 T nm": 24.0}, "r²SCAN with spin–orbit coupling": {"100 T nm": 1.7, "1000 T nm": 46.0}}, "in_r²SCAN_at_100_T_nm": {"field along x": {"current along x": 0.2, "current along y": 1.5, "current along z": 0.28}, "field along y": {"current along x": 7.7, "current along y": 6.2, "current along z": 9.1}, "field along z": {"current along x": 0.16, "current along y": 1.0, "current along z": 0.061}}}, "Fermi_surface": {"r²SCAN": {"rho_lambda_1e-16_ohm_m2": {"along a": 126.0, "along b": 4190.0, "along c": 168.0, "mean": 213.0}, "mean_speed_1e5_m_s": 4.96, "ballistic_conductance_1e15_S_m2": {"(001)": 0.0367, "(100)": 0.0467, "(010)": 0.00532, "(110)": 0.0444, "(101)": 0.0474, "(011)": 0.0299, "(111)": 0.0454}}, "PBEsol": {"rho_lambda_1e-16_ohm_m2": {"along a": 100.0, "along b": 3080.0, "along c": 118.0, "mean": 160.0}, "mean_speed_1e5_m_s": 4.96, "ballistic_conductance_1e15_S_m2": {"(001)": 0.051, "(100)": 0.0596, "(010)": 0.00735, "(110)": 0.0566, "(101)": 0.0618, "(011)": 0.0417, "(111)": 0.0592}}, "LAK": {"rho_lambda_1e-16_ohm_m2": {"along a": 163.0, "along b": 4750.0, "along c": 221.0, "mean": 276.0}, "mean_speed_1e5_m_s": 4.73, "ballistic_conductance_1e15_S_m2": {"(001)": 0.0283, "(100)": 0.0364, "(010)": 0.0046, "(110)": 0.0346, "(101)": 0.0367, "(011)": 0.0231, "(111)": 0.0351}}, "HSE06": {"rho_lambda_1e-16_ohm_m2": {"along a": 299.0, "along b": 8310.0, "along c": 506.0, "mean": 552.0}, "mean_speed_1e5_m_s": 5.34, "ballistic_conductance_1e15_S_m2": {"(001)": 0.0129, "(100)": 0.0193, "(010)": 0.00243, "(110)": 0.0184, "(101)": 0.0191, "(011)": 0.0106, "(111)": 0.0183}}, "r²SCAN with spin–orbit coupling": {"rho_lambda_1e-16_ohm_m2": {"along a": 110.0, "along b": 3090.0, "along c": 138.0, "mean": 180.0}, "mean_speed_1e5_m_s": 4.88, "ballistic_conductance_1e15_S_m2": {"(001)": 0.0442, "(100)": 0.0543, "(010)": 0.00702, "(110)": 0.0515, "(101)": 0.0555, "(011)": 0.0363, "(111)": 0.0531}}}, "at_0_K": {"Hall_coefficient_1e-10_m3_C": {"r²SCAN": {"equal_mean_free_paths": {"field along a": -606.0, "field along b": 9.34, "field along c": -5.61, "mean": -201.0}, "equal_relaxation_times": {"field along a": -387.0, "field along b": 238.0, "field along c": 35.0, "mean": -38.0}}, "PBEsol": {"equal_mean_free_paths": {"field along a": -350.0, "field along b": 5.3, "field along c": -7.38, "mean": -117.0}, "equal_relaxation_times": {"field along a": -255.0, "field along b": 108.0, "field along c": -24.2, "mean": -57.0}}, "LAK": {"equal_mean_free_paths": {"field along a": -931.0, "field along b": 16.5, "field along c": 27.0, "mean": -296.0}, "equal_relaxation_times": {"field along a": -385.0, "field along b": 437.0, "field along c": 264.0, "mean": 106.0}}, "HSE06": {"equal_mean_free_paths": {"field along a": -3830.0, "field along b": 177.0, "field along c": 258.0, "mean": -1130.0}, "equal_relaxation_times": {"field along a": -598.0, "field along b": 2190.0, "field along c": 1740.0, "mean": 1110.0}}, "r²SCAN with spin–orbit coupling": {"equal_mean_free_paths": {"field along a": -432.0, "field along b": 7.49, "field along c": -19.2, "mean": -148.0}, "equal_relaxation_times": {"field along a": -287.0, "field along b": 172.0, "field along c": -15.0, "mean": -43.3}}}, "largest_change_of_a_component_with_finer_meshes_and_sheets_in_r²SCAN": {"equal_mean_free_paths": {"1e-10_m3_C": 2.7, "percent_of_the_largest_component": 0.4}, "equal_relaxation_times": {"1e-10_m3_C": 1.5, "percent_of_the_largest_component": 0.4}}}, "copper_calculated_likewise": {"Hall_coefficient_at_295_K_1e-10_m3_C": {"with_the_phonons'_scattering": {"r²SCAN": -0.399, "PBEsol": -0.389, "RPBE": -0.477}, "equal_mean_free_paths": {"r²SCAN": -0.357, "PBEsol": -0.358, "LAK": -0.35, "HSE06": -0.375}, "equal_relaxation_times": {"r²SCAN": -0.452, "PBEsol": -0.453, "LAK": -0.444, "HSE06": -0.472}}, "transverse_magnetoresistance_at_100_T_nm_percent": {"r²SCAN": 0.027, "PBEsol": 0.027, "LAK": 0.027, "HSE06": 0.028}}, "structure_in_r²SCAN": {"conventional_cell": {"lengths_A": [4.0633, 12.2037, 8.8829], "angles_deg": [90.0, 90.0, 90.0]}, "primitive_vectors_A": [[2.0316, -6.1018, 0.0], [2.0316, 6.1018, 0.0], [0.0, 0.0, 8.8829]], "fractional_sites": [["Au", 0.9148, 0.0852, 0.25], ["Au", 0.0852, 0.9148, 0.75], ["Te", 0.6078, 0.3922, 0.5527], ["Te", 0.3922, 0.6078, 0.0527], ["Te", 0.6078, 0.3922, 0.9473], ["Te", 0.3922, 0.6078, 0.4473], ["Cl", 0.1664, 0.8336, 0.25], ["Cl", 0.8336, 0.1664, 0.75]]}, "notes_on_the_results": {"doubts": ["In r²SCAN, PBEsol, LAK, HSE06 and r²SCAN with spin–orbit coupling its Fermi surface is small, so a slight shift of its bands or slight doping could change these values greatly.", "For a field along at least one axis, the Hall coefficient's sign depends on the scattering.", "In r²SCAN its ρλ differs 33-fold between directions, so a polycrystal's Hall coefficient can lie far from this mean.", "In r²SCAN, PBEsol, LAK, HSE06 and r²SCAN with spin–orbit coupling it conducts so poorly in some direction that the Hall components with the current or the Hall voltage along it, and so their mean, may be numerically unsure."]}, "run_times": ["r²SCAN relaxation of the crystal, with a search for lower electronic states, in our DFT code (8 atoms): 265 s on 32 vCPUs (AMD EPYC 9755).", "r²SCAN Fermi sheets at 295 K, with their orbits in a magnetic field, in our DFT code (8 atoms): 52 s on 16 vCPUs (AMD EPYC).", "r²SCAN Fermi sheets at 0 K, with their orbits in a magnetic field, in our DFT code, 2 runs (8 atoms): 77 to 97 s each on 16 vCPUs (Intel Xeon).", "PBEsol Fermi sheets at 295 K, with their orbits in a magnetic field, in our DFT code (8 atoms): 35 s on 16 vCPUs (AMD EPYC).", "PBEsol Fermi sheets at 0 K, with their orbits in a magnetic field, in our DFT code (8 atoms): 19 s on 16 vCPUs (AMD EPYC).", "LAK Fermi sheets at 295 K, with their orbits in a magnetic field, in our DFT code (8 atoms): 131 s on 16 vCPUs (Intel Xeon).", "LAK Fermi sheets at 0 K, with their orbits in a magnetic field, in our DFT code (8 atoms): 256 s on 16 vCPUs (Intel Xeon).", "HSE06 Fermi sheets at 295 K, with their orbits in a magnetic field, in our DFT code (8 atoms): 146 s on 16 vCPUs (AMD EPYC).", "HSE06 Fermi sheets at 0 K, with their orbits in a magnetic field, in our DFT code (8 atoms): 155 s on 16 vCPUs (Intel Xeon).", "r²SCAN with spin–orbit coupling Fermi sheets at 295 K, with their orbits in a magnetic field, in our DFT code (8 atoms): 100 s on 16 vCPUs (AMD EPYC).", "r²SCAN with spin–orbit coupling Fermi sheets at 0 K, with their orbits in a magnetic field, in our DFT code (8 atoms): 149 s on 16 vCPUs (AMD EPYC).", "r²SCAN Fermi sheets at 295 K, for the sum over their triangles, in our DFT code (8 atoms): 66 s on 16 vCPUs (AMD EPYC).", "PBEsol Fermi sheets at 295 K, for the sum over their triangles, in our DFT code (8 atoms): 58 s on 16 vCPUs (AMD EPYC).", "LAK Fermi sheets at 295 K, for the sum over their triangles, in our DFT code (8 atoms): 195 s on 16 vCPUs (Intel Xeon).", "HSE06 Fermi sheets at 295 K, for the sum over their triangles, in our DFT code (8 atoms): 622 s on 16 vCPUs (Intel Xeon).", "r²SCAN with spin–orbit coupling Fermi sheets at 295 K, for the sum over their triangles, in our DFT code (8 atoms): 263 s on 16 vCPUs (AMD EPYC).", "r²SCAN Fermi sheets at 0 K, for the sum over their triangles, in our DFT code (8 atoms): 105 s on 16 vCPUs (Intel Xeon)."]}